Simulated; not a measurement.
{"formula": "Zr2IrPt", "space_group": "Pmc2_1", "property": "relaxed structure and formation energy", "method": {"name": "r²SCAN", "program": "dft", "known_error": "On alloys and other crystals with few anions or none in our tests, it missed measured formation enthalpies by 0.05 eV per atom and volumes by 1.5% on average. Its competing phases and elements may have used one too. Put on one zero, their energies agreed within 0.13 meV per atom in nine of ten, but about one magnetic run in fifty ended in another state."}, "notes": ["A learned potential took the relaxation's first steps, and DFT finished it. No distortion of lower symmetry was looked for, except any that an order of spins or orbitals brings, so the crystal may be unstable against one.", "The values with spin–orbit coupling rest on a further run, with no atom moved. All the others leave it out.", "The hull is built from a list of measured and predicted phases of these elements, in the same method. Most of those were relaxed by a learned potential and then loosely by DFT, which in a few left the potential's cell as it was.", "In our tests the cohesive energies of 22 transition metals missed by 0.4 eV per atom on average, and a compound carries its elements' errors in proportion.", "The states at the Fermi level are averaged over about 0.1 eV.", "A label such as Zr1 counts that element's sites, in the structure's order.", "The formation energy is relative to ω-Zr (lower in r²SCAN than its usual form), fcc Ir and fcc Pt.", "Our list of phases has no other structure of this formula, so none was compared."], "structure": {"cell": {"a": 4.377, "b": 5.435, "c": 6.314}, "sites": [["Zr", "2a", 0, 0.1151, 0], ["Zr", "2b", 0.5, 0.3956, 0.353], ["Ir", "2a", 0, 0.4193, 0.6315], ["Pt", "2b", 0.5, 0.0884, 0.7197]], "relaxed_in": "r²SCAN", "before_relaxation": {"source": "a guess, made by putting other elements into another crystal's structure, and relaxing or resizing it with learned potentials", "space_group": "Pmc2_1", "cell": {"a": 4.387, "b": 5.433, "c": 6.333}, "sites": [["Zr", "2a", 0, 0.1145, 0], ["Zr", "2b", 0.5, 0.3962, 0.3585], ["Ir", "2a", 0, 0.421, 0.6351], ["Pt", "2b", 0.5, 0.0893, 0.7196]]}}, "values": {"formation_energy_eV_per_atom": -1.081, "energy_above_hull_meV_per_atom": 8, "cohesive_energy_eV_per_atom": 7.13, "band_gap_eV": 0.0, "states_at_fermi_level_per_eV_per_atom": 0.79, "unenhanced_sommerfeld_coefficient_mJ_per_K2_per_mol_of_atoms": 1.86, "density_g_per_cm3": 12.6, "volume_Å3_per_atom": 18.77, "magnetic_order": "none", "formation_energy_with_spin_orbit_eV_per_atom": -1.072, "band_gap_with_spin_orbit_eV": 0.0, "states_at_fermi_level_with_spin_orbit_per_eV_per_atom": 0.86, "dimensions_of_bonding": 3, "is_polar": true, "nearest_neighbours_Å": {"Zr–Ir": 2.66, "Zr–Pt": 2.76}, "neighbours": {"Zr1": "3 Ir (1 at 2.66, 1 at 2.85 and 1 at 3.02 Å), 4 Pt at 2.82 Å and 8 Zr at 3.40 to 3.65 Å", "Zr2": "3 Pt (1 at 2.76, 1 at 2.85 and 1 at 2.93 Å), 4 Ir (2 at 2.79 and 2 at 2.81 Å) and 8 Zr at 3.35 to 3.65 Å", "Ir": "7 Zr at 2.66 to 3.02 Å, 2 Pt at 2.89 Å and 2 Ir at 3.28 Å", "Pt": "7 Zr at 2.76 to 2.93 Å, 2 Ir at 2.89 Å and 2 Pt at 3.30 Å"}, "lowest_mixture_of_other_formulas": [{"formula": "ZrPt", "space_group": "Cmcm", "share_of_atoms": 0.5, "formation_energy_eV_per_atom": -1.207, "structure_is_from": "the Materials Project"}, {"formula": "ZrIr", "space_group": "Cmcm", "share_of_atoms": 0.5, "formation_energy_eV_per_atom": -0.972, "structure_is_from": "the Materials Project"}], "energy_above_that_mixture_meV_per_atom": 8}, "notes_on_the_results": {"notes": ["The relaxed crystal is itself among the listed phases, one built by analogy with a form of IrPtSi₂.", "No lower state came from starting with parallel or opposed spins."]}, "run_times": {"relaxation_and_ground_state": ["The learned potential PET-MAD, first guess at the structure, which DFT may not use (8 atoms): 15 s on 4 vCPUs (AMD EPYC).", "r²SCAN single point, 18 runs (8 atoms): from 15 s (240 k-points, light settings) to 41 s (240 k-points, spin-polarised, light settings) on 4 vCPUs (AMD EPYC), summing to 9.4 min.", "r²SCAN single point, 2 runs (16 atoms, 120 k-points, spin-polarised, light settings): 28 to 31 s each on 16 vCPUs (AMD EPYC).", "r²SCAN relaxation (8 atoms, 240 k-points, 6 steps): 13 s on 16 vCPUs (AMD EPYC).", "r²SCAN single point with band energies (8 atoms, 300 k-points, bands at 270 k-points): 20 s on 16 vCPUs (AMD EPYC).", "r²SCAN single point with density of states (8 atoms, 180 k-points, 1,440-point k-mesh for the density of states): 17 s on 16 vCPUs (AMD EPYC).", "r²SCAN+SOC single point with density of states (8 atoms, 180 k-points, 1,440-point k-mesh for the density of states): 71 s on 16 vCPUs (AMD EPYC).", "Together these used 86 vCPU-minutes."]}}